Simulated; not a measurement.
{"formula": "Sc4PdAl12", "space_group": "Im-3m", "property": "orbital make-up of the electronic states", "method": {"name": "r²SCAN, with Löwdin's projections of the states", "program": "our DFT code", "known_error": "In our tests on 61 crystals, our DFT code and VASP agreed within 0.05 eV on a centre and 1 point on a share nine times in ten, but another choice of orbitals often changes a share by 10 to 60% of itself, and typically moves a centre by 0.1 eV, or by 0.3 for an early metal's d and 0.7 for a metal's p."}, "notes": ["Our DFT code projects the states on free atoms' orbitals, made orthogonal by Löwdin's method, and our own script averages over energy, so counts and shares are approximate.", "A shell's centre is the mean energy of the middle 80% of its filled states, over all its element's atoms, and its marks are the means around their 10% and 90% points. Its count includes its share of the bonds, so a formally empty shell has one too.", "Energies are from the Fermi level, and states are counted down to −12 eV, or −17 for Sc 3d and Al 3p. A shell may have gaps between its marks, so its centre is a mean and needn't be a level. Weight in a distant band can pull a mark far out, and the centre too.", "Densities of states are of both spins, and are converged to about 5%, except beside narrow peaks and in dips. Those at the Fermi level are averaged over about 0.1 eV, so beside a steep edge they take in its tail.", "The rest of the states lies in shells that aren't named, such as most elements' outer s, or in no orbital, as between the atoms. Most metals' empty p shells aren't projected on, so their neighbours' counts and shares take in part of that weight.", "The d shell of Sc is wide enough to take in part of the neighbours' states, so its weight in the filled states and at the Fermi level can be too high."], "values": {"filled_shells": {"Sc 3d": {"electrons_per_atom": 2.1, "centre_eV": -2.06, "lower_mark_eV": -5.3, "upper_mark_eV": -0.5}, "Pd 4d": {"electrons_per_atom": 9.3, "centre_eV": -4.84, "lower_mark_eV": -5.9, "upper_mark_eV": -3.1}, "Al 3p": {"electrons_per_atom": 2.2, "centre_eV": -3.66, "lower_mark_eV": -7.7, "upper_mark_eV": -1.0}}, "states_at_the_fermi_level_per_eV_per_atom": 0.26, "mean_states_per_eV_per_atom_in_ranges_from_the_fermi_level": {"−1.5 to 0 eV": 0.37, "−0.3 to 0 eV": 0.25, "0 to 0.3 eV": 0.3, "0 to 1.5 eV": 0.42}, "shares_at_the_fermi_level_percent": {"Sc 3d": 44, "Al 3p": 37, "Pd 4d": 2, "the rest": 18}, "states_at_the_fermi_level_per_eV_per_atom_of_its_element": {"Sc 3d": 0.48, "Pd 4d": 0.069, "Al 3p": 0.13}}, "structure": {"cell": {"a": 8.377}, "sites": [["Sc", "8c", 0.25, 0.25, 0.25], ["Pd", "2a", 0, 0, 0], ["Al", "12d", 0.25, 0, 0.5], ["Al", "12e", 0.2912, 0, 0]], "relaxed_in": "r²SCAN", "starting_structure": "a calculated one from the Alexandria database"}, "ground_state": {"method": "r²SCAN", "program": "our DFT code", "energy_above_hull_meV_per_atom": 33, "magnetic_order": "none"}, "notes_on_the_results": {"notes": ["Within 1.5 eV of the Fermi level the density of states, per eV and atom and averaged over about 0.1 eV, is highest (0.75) at the upper end of that range. Within 1.5 eV of the Fermi level it is lowest (0.24) at −0.10 eV."]}, "run_times": {"this_property": ["Our DFT code, r²SCAN single point with density of states (17 atoms, 6×6×6 k-mesh, 11×11×11 k-mesh for the density of states): 9 s on 16 vCPUs (AMD EPYC)."]}}